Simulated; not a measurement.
{"formula": "CoS", "space_group": "P4/nmm", "property": "plasma frequency and Fermi velocity", "method": {"name": "r²SCAN+rVV10", "program": "The DFT code and BoltzTraP2 26.3.1", "known_error": "In our tests on 28 metals, its plasma frequencies missed the measured ones by 13% in the median and were mostly too high, most of all in the magnets Fe and FeSn, at 1.7 and 2.6 times the measured."}, "notes": ["BoltzTraP2 interpolated the bands from 400 irreducible k-points. The sums over the Fermi surface are at 300 K, without spin–orbit coupling. The plasma frequency is Drude's, unscreened. All electrons are taken to have one mean free path λ, which isn't calculated. Correlations that make electrons heavier are left out.", "These are the figures of the magnetic order that is given, and can change much with that order.", "The remaining notes are on the crystal's structure and ground state.", "Without a U, r²SCAN+rVV10 can turn an insulating sulfide or selenide with moments into a metal, as r²SCAN did GaV₄S₈ in our tests, though most such metals had no gap in HSE06 either.", "r²SCAN+rVV10 can give a metal moments that are too large, or that the real one lacks, and can choose the wrong order."], "caution": "The crystal's structure or ground state is in some doubt; see the notes after the results.", "values": {"plasma_frequency_eV": 4.24, "rms_fermi_velocity_1e5_m_per_s": 4.52, "resistivity_times_mean_free_path_1e-16_ohm_m2": 12.4, "lowest_plasma_frequency_eV": 0.81, "highest_plasma_frequency_eV": 5.16, "resistivity_times_mean_free_path_along_best_axis_1e-16_ohm_m2": 8.39, "resistivity_times_mean_free_path_along_worst_axis_1e-16_ohm_m2": 335}, "structure": {"origin_choice": 2, "cell": {"a": 3.606, "c": 4.82}, "sites": [["Co", "2a", 0.75, 0.25, 0], ["S", "2c", 0.25, 0.25, 0.2455]], "relaxed_in": "r²SCAN+rVV10", "starting_structure": "a calculated one from the Alexandria database"}, "ground_state": {"method": "r²SCAN+rVV10", "program": "dft", "energy_above_hull_meV_per_atom": 134, "magnetic_order": "antiferromagnetic", "kind_of_order_is_decided_in_this_method": false}, "notes_on_the_results": {"notes": ["The plasma frequency is 5.16 eV in the ab plane and 0.81 along c, with a root mean square of 4.24. On their own k-mesh, these sums have 0.53 states per eV and atom at the Fermi level.", "The resistivity times λ is 8.39 × 10⁻¹⁶ Ω m² in the ab plane and 335 along c, with a harmonic mean of 12.4.", "The remaining notes are on the crystal's structure and ground state.", "The crystal's relaxation began in space group P2_1/m with 4 atoms in the primitive cell, and ended within 0.03 Å of the higher symmetry of space group P4/nmm.", "The crystal lies 134 meV per atom above another structure of this formula, one from our own calculations in space group F-43m.", "The magnetic order is undecided, since the lowest states are too close to rank with confidence."]}, "run_times": {"this_property": ["r²SCAN+rVV10 single point with band energies, 5 runs (8 atoms, 1,960 k-points, spin-polarised): from 14 s (bands at 72 k-points) to 27 s (bands at 320 k-points) on 16 vCPUs, summing to 95 s.", "BoltzTraP2, band interpolation and Boltzmann transport, 3 runs (8 atoms, 14 bands): from 6 s (72 irreducible k-points) to 8 s (400 irreducible k-points) on 4 vCPUs (Intel Xeon), summing to 20 s.", "Together these used 27 vCPU-minutes."]}}